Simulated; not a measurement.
{"formula": "CsBiMo2O8", "space_group": "P-3", "property": "relaxed structure and formation energy", "method": {"name": "r²SCAN", "program": "dft", "known_error": "On oxides and halides in our tests, it missed measured formation enthalpies by 0.07 eV per atom and volumes by 1% on average. Its competing phases and elements may have used any of our builds. Put on one zero, their energies agreed within 0.13 meV per atom in nine of ten, but about one magnetic run in fifty ended in another state."}, "notes": ["A learned potential took the relaxation's first steps, and DFT finished it. No distortion of lower symmetry was looked for, except any that an order of spins or orbitals brings, so the crystal may be unstable against one.", "The values with spin–orbit coupling rest on a further run, with no atom moved. All the others leave it out. In our tests on four compounds of Pb, formation energies lay 0.12 eV per atom below measured enthalpies on average without the coupling, and 0.03 below with it.", "The hull is built from a list of measured and predicted phases of these elements, in the same method. Most of those were relaxed by a learned potential and then loosely by DFT, which in a few left the potential's cell as it was.", "In our tests the cohesive energies of 22 transition metals missed by 0.4 eV per atom on average, and a compound carries its elements' errors in proportion.", "Without spin–orbit coupling, which lowers free atoms of Tl, Pb, Bi and Po, the cohesive energy is too high.", "A label such as O1 counts that element's sites, in the structure's order.", "The formation energy is relative to bcc Cs, rhombohedral Bi, bcc Mo and O₂ molecules.", "With spin–orbit coupling a gap in r²SCAN is usually too narrow, so it needn't be nearer the real one than the gap without."], "values": {"formation_energy_eV_per_atom": -2.032, "energy_above_hull_meV_per_atom": 29, "cohesive_energy_eV_per_atom": 5.11, "band_gap_eV": 3.92, "gap_is_direct": false, "least_direct_gap_eV": 3.98, "density_g_per_cm3": 4.19, "volume_Å3_per_atom": 21.83, "magnetic_order": "none", "formation_energy_with_spin_orbit_eV_per_atom": -1.983, "band_gap_with_spin_orbit_eV": 3.4, "least_direct_gap_with_spin_orbit_eV": 3.4, "dimensions_of_bonding": 3, "is_polar": false, "nearest_neighbours_Å": {"Mo–O": 1.72, "Bi–O": 2.32, "Cs–O": 3.27}, "neighbours": {"Cs": "12 O (6 at 3.27 and 6 at 3.51 Å)", "Bi": "6 O at 2.32 Å [BiO₆ octahedron, angles 85 to 95°]", "Mo": "4 O (1 at 1.72 and 3 at 1.78 Å) [MoO₄ tetrahedron]", "O1": "1 Mo at 1.72 Å and 3 Cs at 3.51 Å", "O2": "1 Mo at 1.78 Å, 1 Bi at 2.32 Å (Mo–O–Bi 156°) and 1 Cs at 3.27 Å"}, "lowest_mixture_of_other_formulas": [{"formula": "Cs2Mo3O10", "space_group": "C2/c", "share_of_atoms": 0.625, "formation_energy_eV_per_atom": -2.223, "structure_is_from": "the Materials Project"}, {"formula": "Bi2MoO6", "space_group": "Pca2_1", "share_of_atoms": 0.375, "formation_energy_eV_per_atom": -1.745, "structure_is_from": "the Materials Project"}], "energy_above_that_mixture_meV_per_atom": 12}, "structure": {"cell": {"a": 6.028, "c": 8.326}, "sites": [["Cs", "1a", 0, 0, 0], ["Bi", "1b", 0, 0, 0.5], ["Mo", "2d", "1/3", "2/3", 0.2584], ["O", "2d", "1/3", "2/3", 0.0518], ["O", "6g", 0.1354, 0.3454, 0.3261]], "relaxed_in": "r²SCAN", "before_relaxation": {"source": "a calculated one from the Alexandria database", "space_group": "P-3", "cell": {"a": 6.147, "c": 8.507}, "sites": [["Cs", "1a", 0, 0, 0], ["Bi", "1b", 0, 0, 0.5], ["Mo", "2d", "1/3", "2/3", 0.2623], ["O", "2d", "1/3", "2/3", 0.0566], ["O", "6g", 0.1597, 0.3431, 0.3286]]}}, "notes_on_the_results": {"notes": ["Through its 6 O, Bi shares corners with 6 Mo. Through its 4 O, Mo shares corners with 3 Bi. That count leaves out Cs.", "The crystal lies 29 meV per atom above another structure of this formula, one from the Materials Project in space group Pccm. That structure has a formation energy of −2.061 eV per atom and 16.9 Å³ per atom, and is listed with 24 atoms in its primitive cell. On its own mesh of k-points, that structure's gap is 2.8 eV in r²SCAN.", "No moments survive from a start with parallel spins.", "The band gap is indirect, from a point near k = (0.67, −0.33, 0.33) to L. The least direct gap lies at a point near k = (0.67, −0.33, 0.42). Here k is in the reciprocal axes of the conventional cell.", "Without spin–orbit coupling, a wide gap in r²SCAN of an oxide of Bi is typically within about 10% of the measured edge of absorption."]}, "run_times": {"relaxation_and_ground_state": ["The learned potential PET-MAD, first guess at the structure, which DFT may not use (12 atoms): 17 s on 4 vCPUs (AMD EPYC).", "r²SCAN single point, 3 runs (12 atoms): from 7 s (24 k-points) to 16 s (144 k-points) on 4 vCPUs (Intel Xeon), summing to 34 s.", "r²SCAN relaxation (12 atoms, 36 k-points, 11 steps): 29 s on 4 vCPUs (Intel Xeon).", "r²SCAN single point with band energies, 2 runs (12 atoms, 36 k-points): 9 s (bands at 15 k-points) and 13 s (bands at 39 k-points) on 4 vCPUs (Intel Xeon).", "r²SCAN+SOC single point with band energies, 2 runs (12 atoms, 24 k-points): 6 s (with a search for the band edges over many further k-points) and 14 s (bands at 11 k-points) on 16 vCPUs.", "Together these used 12 vCPU-minutes."]}}